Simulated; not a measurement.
{"formula": "Pr3Si2S8I", "space_group": "C2/c", "property": "elastic stiffness", "method": {"name": "r²SCAN, from the stresses under strains of about 1% with the atoms relaxed, at 0 K", "program": "our DFT code", "known_error": "In our tests of r²SCAN on semiconductors and insulators without moments, the bulk modulus was typically 6% from the measured one (167 crystals), and the shear modulus 4%, mostly too high (57)."}, "notes": ["The constants are the independent ones, in Voigt's notation, with x along a and y in the plane of a and b.", "The first three moduli are a polycrystal's, as Hill's means of Reuss's and Voigt's bounds, and they give the sound speeds and the Debye temperature. The hydrostatic bulk modulus is a single crystal's, in the limit of zero pressure. The minimum conductivity is Cahill's estimate of what vibrations alone would carry in the same solid fully disordered, at high temperature, and isn't the crystal's.", "An elastically stable crystal can still have unstable vibrations.", "With 4f held in the core, any softening from those electrons' order or their response to a strain is left out. In our tests on 19 such crystals of trivalent lanthanides, eight of them elements, the bulk modulus was typically 4% from the measured one.", "The values leave out spin–orbit coupling.", "The remaining notes are on the crystal's structure and ground state.", "Pr is calculated as trivalent, with its 4f electrons held in the core, so their moment and levels are left out. Its PAW file is pslibrary's, regenerated with an added f projector that was set by agreement with VASP.", "The gap in r²SCAN is usually too narrow, but the 4f levels that are left out, above all Pr's and Tb's, can really lie inside a wide gap, and make the real one narrower still.", "The ground state's values with spin–orbit coupling are our DFT code's without it, plus the changes that VASP finds in r²SCAN, since our DFT code can't add it with our PAW files that hold 4f electrons in the core."], "values": {"bulk_modulus_GPa": 52.2, "shear_modulus_GPa": 24.0, "young_modulus_GPa": 62.5, "poisson_ratio": 0.3, "elastically_stable": true, "elastic_constants_GPa": {"C11": 83.5, "C12": 37.0, "C13": 30.3, "C22": 78.7, "C23": 44.4, "C33": 94.6, "C44": 30.8, "C55": 17.4, "C66": 30.0, "C15": 0.3, "C25": -7.7, "C35": -11.6, "C46": -2.0}, "density_g_per_cm3": 4.17, "hydrostatic_bulk_modulus_GPa": 51.1, "bulk_modulus_bounds_GPa": [51.1, 53.4], "shear_modulus_bounds_GPa": [22.7, 25.3], "universal_anisotropy_index": 0.62, "bulk_over_shear_modulus": 2.17, "young_moduli_along_x_y_z_GPa": [63.3, 50.1, 64.5], "linear_compressibilities_along_x_y_z_per_TPa": [6.74, 6.79, 6.08], "longitudinal_sound_speed_km_per_s": 4.5, "transverse_sound_speed_km_per_s": 2.4, "mean_sound_speed_km_per_s": 2.68, "debye_temperature_K": 275, "minimum_lattice_thermal_conductivity_W_per_m_K": 0.61}, "measured": ["Measured: density 4.326 g/cm³ (monoclinic, single crystal, calculated from X-ray cell)."], "structure": {"cell": {"a": 16.066, "b": 7.902, "c": 10.925, "beta": 97.8}, "sites": [["Pr", "4e", 0, 0.0963, 0.25], ["Pr", "8f", 0.1981, 0.3778, 0.6818], ["Si", "8f", 0.16, 0.0367, 0.0298], ["S", "8f", 0.0688, 0.1524, 0.5441], ["S", "8f", 0.1455, 0.2435, 0.1471], ["S", "8f", 0.1498, 0.0991, 0.8404], ["S", "8f", 0.2189, 0.4309, 0.4149], ["I", "4e", 0, 0.5129, 0.25]], "relaxed_in": "r²SCAN", "starting_structure": "a measured one from the Crystallography Open Database"}, "ground_state": {"method": "r²SCAN", "program": "our DFT code", "energy_above_hull_meV_per_atom": 0, "magnetic_order_without_4f_moments": "none"}, "run_times": {"this_property": ["Our DFT code, r²SCAN relaxation in a fixed cell for the elastic constants, 9 runs (28 atoms, 30 k-points): from 25 s (4 steps) to 51 s (5 steps) on 16 vCPUs (AMD EPYC), summing to 5.0 min."]}}